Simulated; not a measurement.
{"formula": "MgFeF6", "space_group": "P-1", "property": "band gap and magnetic moments under pressure", "method": {"name": "r²SCAN+U (U = 2.5 eV on Fe), from cells of slightly less and more volume with the shape and atoms relaxed, at 0 K", "program": "dft", "known_error": "In our tests of r²SCAN on nine mostly stiff crystals without moments, the gap's dE/d ln V was on average 1.0 eV from the measured one and its dE/dP 7 meV per GPa, though a soft crystal's error per GPa can be many times that, and those tests say nothing of a magnet's slopes."}, "notes": ["The remaining notes are on the crystal's structure and ground state.", "In our tests on five chlorides and bromides, the gap in r²SCAN with a U was up to 1.5 eV too narrow. We have tested no fluoride, whose gap may be several eV too narrow.", "r²SCAN+U can choose the wrong magnetic order, or give one to a crystal that really has none.", "With a U, an order of the d orbitals can distort a crystal far more than it really does."], "caution": "Some of these results are doubtful; see the notes after them.", "structure": {"cell": {"a": 4.94, "b": 4.984, "c": 5.225, "alpha": 63.48, "beta": 62.36, "gamma": 61.61}, "sites": [["Mg", "1a", 0, 0, 0], ["Fe", "1h", 0.5, 0.5, 0.5], ["F", "2i", 0.1473, 0.3828, 0.7374], ["F", "2i", 0.2539, 0.862, 0.2518], ["F", "2i", 0.3889, 0.7343, 0.7356]], "relaxed_in": "r²SCAN+U (U = 2.5 eV on Fe)", "starting_structure": "a calculated one from the Materials Project"}, "values": {"gap_slope_with_pressure_meV_per_GPa": 16.5, "gap_slope_with_log_volume_eV": -0.41, "least_direct_gap_slope_with_log_volume_eV": -0.38, "log_moment_slope_with_log_volume": 0.03, "hydrostatic_bulk_modulus_GPa": 24.6}, "ground_state": {"method": "r²SCAN+U", "program": "dft", "energy_above_hull_meV_per_atom": 23, "band_gap_eV": 0.72, "magnetic_order": "antiferromagnetic"}, "notes_on_the_results": {"notes": ["With 2% less and more volume (steps of 0.02 in ln V), and the shape and atoms relaxed, in the same magnetic order, the pressure changes by +0.53 and −0.46 GPa, which is a bulk modulus of 24.6 GPa. Each 1% of volume changes a by 0.53%, b by 0.51% and c by 0.15%, and the angles too.", "The r²SCAN+U gap changes by +8 meV when squeezed and by −9 meV when stretched, so dE/d ln V is −0.41 eV and dE/dP is 16.5 meV per GPa.", "The least direct gap changes by +7 meV when squeezed and by −8 meV when stretched, so its dE/d ln V is −0.38 eV and its dE/dP is 15.4 meV per GPa.", "The integral of the spin density's size, which is 0.54 μB per atom, changes by −0.06% when squeezed and by +0.05% when stretched, so d ln m/d ln V is 0.03.", "A slope of under 1 eV in the volume is within the method's error, so even its sign is unsure.", "The remaining notes are on the crystal's structure and ground state.", "The crystal's relaxation began in space group R-3 with 8 atoms in the primitive cell, and didn't keep that symmetry."]}, "run_times": {"this_property": ["r²SCAN+U relaxation in a fixed cell, 9 runs (16 atoms, 200 k-points, spin-polarised): from 28 s (4 steps) to 41 s (5 steps) on 16 vCPUs (AMD EPYC), summing to 5.3 min.", "r²SCAN+U single point with band energies, 3 runs (16 atoms, 200 k-points, bands at 74 k-points, spin-polarised): 12 to 20 s each on 16 vCPUs (AMD EPYC), summing to 45 s.", "Together these used 97 vCPU-minutes."]}}